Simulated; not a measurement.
{"formula": "Ho6Zn23", "space_group": "Fm-3m", "property": "phonon spectrum", "method": {"name": "harmonic phonons by finite displacements in r²SCAN", "program": "Our DFT code for the forces and phonopy 4.13 for the interpolation, with our own scripts for the force constants and sums", "known_error": "In our tests on crystals that r²SCAN makes metals without moments, the entropy at 298 K was typically 2% from the measured one and at worst 13% too low (13 crystals), the highest optical frequency at Γ, without any longitudinal shift, typically 4% and at worst 14% (14), and the zone's boundary wasn't tested."}, "notes": ["The force constants are from frozen waves at 3 distinct wavevectors, on a superlattice that is at least 17 Å across.", "The electrons are smeared by 0.15 eV, which weakens any anomaly that comes from the Fermi surface.", "The sums over the modes are given whether or not the crystal survives to each temperature, and leave out anharmonicity, thermal expansion and the electrons' part.", "The sums also lack the part of the 4f electrons that are held in the core.", "The k-points can move a metal's low modes far: in our tests a denser mesh raised one by half in one metal, and made a large imaginary one real in another.", "An instability that the Fermi surface causes between the calculated wavevectors could be missed, as could a weak one to a uniform strain.", "The Debye temperature is that of a Debye spectrum with the same mean frequency, and can lie far from the usual one, which rests on the sound waves.", "The dispersion's lines are in the reciprocal axes of the conventional cell, and run from Γ up to the wave that doubles the primitive cell. A point with * is interpolated, which is least sure for the lowest branches, and can make a real mode imaginary.", "Our tests of these vibrations against measurement had no crystal with a partly filled 4f shell in the core.", "The remaining notes are on the crystal's structure and ground state.", "Ho is calculated as trivalent, with its 4f electrons held in the core, so their moment and levels are left out. Its PAW file is pslibrary's, regenerated with an added f projector that was set by agreement with VASP."], "values": {"has_imaginary_modes": false, "highest_frequency_cm-1": 234, "optical_frequencies_at_gamma_cm-1": [51, 51, 62, 62, 62, 87, 87, 87, 90, 90, 90, 94, 94, 94, 96, 96, 96, 96, 99, 99, 99, 107, 107, 107, 109, 109, 113, 113, 113, 115, 115, 115, 123, 123, 123, 123, 127, 127, 127, 127, 127, 127, 128, 128, 129, 129, 129, 135, 140, 140, 146, 146, 146, 148, 148, 148, 156, 156, 156, 159, 159, 159, 162, 165, 165, 165, 165, 165, 165, 172, 183, 183, 185, 185, 185, 194, 194, 194, 196, 230, 230, 230, 234, 234], "frequencies_at_zone_boundary_cm-1": {"L": [43, 43, 54, 54, 56, 56, 69, 78, 82, 82, 82, 82, 89, 90, 91, 93, 93, 94, 94, 94, 99, 100, 105, 105, 105, 107, 110, 111, 111, 112, 112, 113, 113, 118, 121, 122, 122, 124, 124, 124, 126, 126, 128, 128, 129, 129, 132, 132, 132, 135, 135, 135, 137, 139, 139, 140, 146, 148, 148, 148, 149, 152, 152, 160, 160, 160, 162, 162, 166, 171, 172, 172, 173, 176, 181, 181, 189, 189, 189, 189, 192, 218, 220, 232, 232, 232, 232], "X": [48, 56, 56, 64, 64, 65, 65, 66, 67, 78, 79, 83, 83, 84, 84, 89, 95, 97, 99, 103, 103, 103, 104, 104, 105, 111, 111, 111, 112, 113, 113, 117, 117, 119, 120, 120, 120, 121, 123, 125, 126, 126, 127, 130, 131, 131, 131, 132, 133, 133, 134, 136, 136, 137, 139, 139, 144, 144, 148, 148, 148, 149, 150, 156, 157, 163, 163, 164, 166, 168, 168, 174, 176, 176, 182, 182, 182, 191, 192, 195, 195, 218, 227, 227, 229, 229, 234]}, "dispersion_cm-1": {"(ζ, 0, 0)": {"ζ = 0": [0, 0, 0, 51, 51, 62, 62, 62, 87, 87, 87, 90, 90, 90, 94, 94, 94, 96, 96, 96, 96, 99, 99, 99, 107, 107, 107, 109, 109, 113, 113, 113, 115, 115, 115, 123, 123, 123, 123, 127, 127, 127, 127, 127, 127, 128, 128, 129, 129, 129, 135, 140, 140, 146, 146, 146, 148, 148, 148, 156, 156, 156, 159, 159, 159, 162, 165, 165, 165, 165, 165, 165, 172, 183, 183, 185, 185, 185, 194, 194, 194, 196, 230, 230, 230, 234, 234], "ζ = 1/2*": [34, 34, 50, 50, 59, 60, 60, 71, 80, 80, 85, 86, 86, 92, 92, 92, 92, 92, 95, 98, 98, 100, 100, 100, 106, 109, 109, 109, 113, 113, 115, 117, 118, 118, 118, 122, 122, 123, 123, 127, 128, 128, 128, 128, 129, 129, 130, 130, 130, 131, 133, 137, 138, 139, 139, 144, 145, 147, 147, 152, 155, 155, 158, 159, 159, 159, 160, 165, 167, 167, 169, 172, 172, 173, 182, 185, 185, 188, 193, 194, 194, 209, 229, 230, 230, 232, 234], "ζ = 1": [48, 56, 56, 64, 64, 65, 65, 66, 67, 78, 79, 83, 83, 84, 84, 89, 95, 97, 99, 103, 103, 103, 104, 104, 105, 111, 111, 111, 112, 113, 113, 117, 117, 119, 120, 120, 120, 121, 123, 125, 126, 126, 127, 130, 131, 131, 131, 132, 133, 133, 134, 136, 136, 137, 139, 139, 144, 144, 148, 148, 148, 149, 150, 156, 157, 163, 163, 164, 166, 168, 168, 174, 176, 176, 182, 182, 182, 191, 192, 195, 195, 218, 227, 227, 229, 229, 234]}, "(ζ, ζ, 0)": {"ζ = 0": [0, 0, 0, 51, 51, 62, 62, 62, 87, 87, 87, 90, 90, 90, 94, 94, 94, 96, 96, 96, 96, 99, 99, 99, 107, 107, 107, 109, 109, 113, 113, 113, 115, 115, 115, 123, 123, 123, 123, 127, 127, 127, 127, 127, 127, 128, 128, 129, 129, 129, 135, 140, 140, 146, 146, 146, 148, 148, 148, 156, 156, 156, 159, 159, 159, 162, 165, 165, 165, 165, 165, 165, 172, 183, 183, 185, 185, 185, 194, 194, 194, 196, 230, 230, 230, 234, 234], "ζ = 1/2*": [36, 47, 51, 56, 61, 63, 65, 74, 77, 77, 83, 84, 85, 89, 91, 92, 93, 95, 95, 96, 98, 100, 101, 105, 108, 108, 111, 111, 112, 113, 113, 114, 117, 118, 121, 122, 122, 122, 123, 124, 125, 126, 128, 129, 130, 130, 130, 132, 133, 134, 134, 134, 137, 138, 138, 141, 143, 145, 149, 150, 152, 152, 155, 158, 158, 162, 162, 163, 163, 172, 172, 172, 176, 176, 179, 181, 188, 189, 191, 193, 193, 215, 225, 229, 232, 232, 233], "ζ = 1": [48, 56, 56, 64, 64, 65, 65, 66, 67, 78, 79, 83, 83, 84, 84, 89, 95, 97, 99, 103, 103, 103, 104, 104, 105, 111, 111, 111, 112, 113, 113, 117, 117, 119, 120, 120, 120, 121, 123, 125, 126, 126, 127, 130, 131, 131, 131, 132, 133, 133, 134, 136, 136, 137, 139, 139, 144, 144, 148, 148, 148, 149, 150, 156, 157, 163, 163, 164, 166, 168, 168, 174, 176, 176, 182, 182, 182, 191, 192, 195, 195, 218, 227, 227, 229, 229, 234]}, "(ζ, ζ, ζ)": {"ζ = 0": [0, 0, 0, 51, 51, 62, 62, 62, 87, 87, 87, 90, 90, 90, 94, 94, 94, 96, 96, 96, 96, 99, 99, 99, 107, 107, 107, 109, 109, 113, 113, 113, 115, 115, 115, 123, 123, 123, 123, 127, 127, 127, 127, 127, 127, 128, 128, 129, 129, 129, 135, 140, 140, 146, 146, 146, 148, 148, 148, 156, 156, 156, 159, 159, 159, 162, 165, 165, 165, 165, 165, 165, 172, 183, 183, 185, 185, 185, 194, 194, 194, 196, 230, 230, 230, 234, 234], "ζ = 1/4*": [26, 26, 50, 53, 53, 61, 61, 65, 82, 82, 87, 88, 88, 89, 92, 94, 94, 95, 95, 96, 97, 98, 99, 99, 107, 109, 109, 110, 112, 112, 114, 114, 118, 119, 119, 122, 123, 123, 123, 126, 127, 127, 127, 127, 128, 128, 129, 130, 130, 132, 135, 138, 138, 139, 142, 142, 147, 149, 149, 153, 154, 155, 155, 158, 158, 161, 164, 164, 166, 168, 168, 171, 172, 176, 183, 183, 185, 185, 193, 193, 193, 207, 227, 231, 231, 234, 234], "ζ = 1/2": [43, 43, 54, 54, 56, 56, 69, 78, 82, 82, 82, 82, 89, 90, 91, 93, 93, 94, 94, 94, 99, 100, 105, 105, 105, 107, 110, 111, 111, 112, 112, 113, 113, 118, 121, 122, 122, 124, 124, 124, 126, 126, 128, 128, 129, 129, 132, 132, 132, 135, 135, 135, 137, 139, 139, 140, 146, 148, 148, 148, 149, 152, 152, 160, 160, 160, 162, 162, 166, 171, 172, 172, 173, 176, 181, 181, 189, 189, 189, 189, 192, 218, 220, 232, 232, 232, 232]}}, "density_of_states": {"bin_width_cm-1": 20, "percent_of_modes": [0, 1, 5, 6, 13, 16, 23, 11, 11, 8, 1, 6]}, "mean_frequency_cm-1": 132, "mean_frequency_by_element_cm-1": {"Ho": 99, "Zn": 140}, "debye_temperature_of_the_mean_frequency_K": 252, "widest_gap_cm-1": 0, "zero_point_energy_meV_per_atom": 24.5, "vibrational_free_energy_meV_per_atom": {"50 K": 24, "100 K": 19, "200 K": -4, "298 K": -38, "600 K": -188, "1000 K": -446}, "vibrational_entropy_J_per_K_mol_atoms": {"50 K": 4.4, "100 K": 14.3, "200 K": 28.9, "298 K": 38.3, "600 K": 55.4, "1000 K": 68.1}, "isochoric_heat_capacity_J_per_K_mol_atoms": {"50 K": 9.5, "100 K": 18.5, "200 K": 23.0, "298 K": 24.0, "600 K": 24.7, "1000 K": 24.9}, "isochoric_specific_heat_at_298_K_J_per_g_K": 0.28, "mean_on_site_force_constant_N_per_m": {"Ho": 105, "Zn": 83}, "rms_displacement_along_one_axis_at_298_K_Å": {"Ho": 0.084, "Zn": 0.094}, "rms_displacement_along_one_axis_at_0_K_Å": {"Ho": 0.034, "Zn": 0.046}}, "structure": {"cell": {"a": 12.497}, "sites": [["Ho", "24e", 0.293, 0, 0], ["Zn", "4a", 0, 0, 0], ["Zn", "24d", 0, 0.25, 0.25], ["Zn", "32f", 0.1233, 0.1233, 0.1233], ["Zn", "32f", 0.3281, 0.3281, 0.3281]], "relaxed_in": "r²SCAN", "starting_structure": "a calculated one from the Materials Project"}, "ground_state": {"method": "r²SCAN", "program": "our DFT code", "energy_above_hull_meV_per_atom": 17, "magnetic_order_without_4f_moments": "none"}, "notes_on_the_results": {"notes": ["The zone's boundary is listed only where a wave doubles the cell. The softest mode there has 55% of its kinetic energy on Ho and 45% on Zn, and moves the atoms mostly across the wavevector. Zn moves furthest.", "The spectrum has no gap wider than 6 cm⁻¹."]}, "run_times": {"this_property": ["Our DFT code, r²SCAN single point, 28 runs: from 28 s (29 atoms, 6×6×6 k-mesh) to 9.3 min (58 atoms, 108 k-points) on 16 vCPUs, summing to 2.7 h.", "phonopy, phonon spectrum and thermal properties from given force constants (29 atoms): 2 s on 4 vCPUs (Intel Xeon).", "phonopy, phonon density of states from given force constants (29 atoms): 2 s on 4 vCPUs (Intel Xeon).", "phonopy, phonon dispersion from given force constants (29 atoms): 1 s on 4 vCPUs (Intel Xeon).", "Together these used 43 vCPU-hours."]}}